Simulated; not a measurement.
{"material": "amorphous SiO₂/largely crystalline HfO₂ with an oxide layer of 75% V and 25% Sn", "family": "dipole layers between amorphous silica and largely crystalline hafnia", "design": {"dopant": "Sn", "codopant": "V", "share": 75}, "added_cations_1e14_per_cm2": {"Sn": 1.81, "V": 5.44}, "method": "Learned potentials made this structure. NEP89 quenched the two films, and PET-MAD relaxed them, and then, with every mass set to 25 u, melted the middle of the stack at 5000 K, held it at 3200 K for 4.5 ps, cooled it to 1400 K in 9 ps and then to 100 K, and relaxed it. r²SCAN at 500 eV (PAW, Γ point, dipole correction) then relaxed it for up to 12 steps, towards 0.12 eV/Å. Atoms tagged 0 stayed where the potentials put them, and those tagged 2 moved as one body. The undoped stacks' and crystalline oxides' values were calculated beforehand in the DFT code, with the same PAW files. A threshold shift is the vacuum step of a blank, which is the same stack with a layer of HfO₂, less this stack's.", "check_against_measurements": "This method missed its check: for six elements, differences between mean shifts were 0.32 V off, where 0.25 was allowed and predicting no change gives 0.44. That supports a large change's direction, and not its size. The other quantities are unchecked. No measured shift was compared for Sn. No measured shift was compared for V.", "limits": "There is no silicon channel, gate metal or fixed charge, and the layer was put at the interface by hand. The potentials have no explicit long-range electrostatics. PET-MAD's energies favour large dipoles more than r²SCAN's do, so it probably exaggerates differences between layers. The slab's free faces can set its gap. The melt's height is fixed by an assumed volume for each oxide, which the added thickness mostly repeats.", "note": "This is one small glass. Its step scatters from glass to glass by 0.6 to 1.2 V, depending on the layer, so only the mean of many is a prediction. A state's shares are as the DFT code divides it among the atoms, and another division would give other shares.", "zero_of_the_shifts": "The blank only adds HfO₂ to HfO₂, which should shift nothing, yet its vacuum step lies 0.26 ± 0.05 V from that of the stack with no layer, for an unknown cause. So the zero of these shifts is unsure by about that much, and those from the blank were mostly more negative than the measured ones. This layer's mean shift is negative from the blank and positive from the stack with no layer, so the calculation doesn't show which way it moves a threshold.", "threshold_shift_of_all_cells_V": {"mean": -0.144, "standard_error": 0.078, "cells": 119, "mean_from_the_stack_with_no_layer": 0.134}, "r2SCAN": {"vacuum_step_hafnia_less_silica_eV": -0.233, "slab_gap_eV": 1.249, "highest_filled_state_shares": {"Si": 0.0, "O": 0.94, "Hf": 0.05, "Sn": 0.0, "V": 0.0}, "lowest_empty_state_shares": {"Si": 0.02, "O": 0.28, "Hf": 0.0, "Sn": 0.04, "V": 0.66}, "threshold_shift_V": -1.789, "largest_force_left_eV_per_angstrom": 0.095, "dopants": {"Sn": {"effective_coordination_number": 4.9, "oxygen_bond_angstrom": 2.02, "share_of_its_oxygens_on_Si": 0.2, "share_of_its_oxygens_on_Hf": 0.4}, "V": {"effective_coordination_number": 3.75, "oxygen_bond_angstrom": 1.712, "share_of_its_oxygens_on_Si": 0.26, "share_of_its_oxygens_on_Hf": 0.48}}, "Si_O_Si_bridges": 43, "oxygens_on_one_Si": 10, "O_O_bonds": 0}, "structure_from_the_learned_potentials": {"cell_angstrom": [10.5, 10.5, 30.0], "elements": "Si O O Si O O Si O O O O O O O O O O O Si Si O Si O O O O Si Si O O Si O O Si Si O Si O Si Si O O O O Si Si O O O O O O O Si Si O O O Si Si Si O O Si O O O Si O O O Si O Hf Hf O Hf O O O Hf O O Hf O O O O O O Hf Hf Hf O O O O Hf O Hf Hf O O Hf Hf O O Hf O Hf Hf O Hf O Hf O Hf O O O O O Hf O O Hf O O O Hf O O O O O O O O O O O Hf O Hf Sn O O V O Sn O V O O V O V O O O V O O O O V O O O O O", "tags": "110110010111001001101111011001000100010100000111100100100011011010001010111222122112212221121211222211121221122221121111221122121121211221221112111111111111111111111111111", "positions_angstrom": [[3.982, 9.81, 11.503], [3.684, 6.744, 9.805], [6.627, 9.704, 5.482], [6.881, 2.295, 13.234], [8.038, 6.009, 12.194], [6.718, 4.893, 7.676], [4.509, 2.993, 8.389], [5.898, 2.895, 9.217], [7.6, 8.615, 7.774], [7.952, 3.471, 12.83], [5.395, 6.018, 11.678], [7.075, 9.915, 10.197], [5.556, 5.339, 5.339], [1.045, 4.351, 5.999], [4.077, 9.735, 9.901], [8.348, 3.036, 8.339], [1.243, 9.675, 5.613], [7.356, 4.759, 10.235], [1.325, 6.281, 11.057], [0.204, 8.68, 6.389], [4.076, 8.289, 11.996], [6.852, 10.245, 11.779], [2.677, 0.16, 11.901], [1.186, 7.641, 10.188], [4.457, 6.346, 7.458], [7.477, 1.152, 12.245], [4.002, 6.8, 11.394], [7.862, 9.688, 6.559], [9.864, 2.401, 6.302], [1.429, 4.955, 10.143], [4.021, 10.445, 8.498], [7.293, 3.114, 5.891], [2.915, 6.08, 5.365], [0.773, 3.487, 9.955], [3.371, 5.82, 8.521], [4.822, 3.277, 6.809], [7.117, 3.914, 8.92], [9.222, 8.506, 9.958], [1.555, 5.878, 6.255], [6.891, 6.088, 11.044], [3.652, 4.265, 8.938], [3.831, 10.454, 5.378], [1.917, 5.953, 7.836], [3.85, 1.557, 8.588], [6.113, 4.17, 6.337], [1.316, 0.759, 11.249], [6.918, 7.322, 10.011], [0.035, 6.174, 12.007], [5.284, 0.022, 12.091], [1.891, 1.73, 6.231], [5.171, 9.845, 7.517], [9.904, 3.726, 10.892], [8.015, 0.734, 7.047], [0.844, 2.901, 6.736], [8.009, 8.837, 14.205], [9.223, 9.119, 5.881], [2.683, 10.059, 7.663], [0.941, 3.118, 8.349], [0.259, 8.82, 9.583], [7.698, 8.613, 9.419], [2.395, 0.167, 6.176], [2.624, 6.236, 12.042], [7.447, 9.029, 12.675], [8.362, 2.306, 6.868], [0.765, 10.257, 10.118], [4.749, 7.971, 5.459], [0.517, 7.113, 5.998], [4.431, 6.442, 5.844], [0.613, 8.562, 13.21], [0.293, 8.938, 7.996], [5.386, 2.899, 12.949], [5.069, 9.499, 5.918], [10.073, 7.437, 20.954], [3.084, 1.269, 19.972], [2.794, 0.641, 16.38], [3.68, 9.091, 22.842], [4.797, 7.343, 23.131], [6.162, 0.34, 24.603], [4.796, 0.741, 20.911], [3.678, 5.596, 22.842], [4.795, 0.342, 23.128], [1.444, 0.062, 14.791], [7.485, 5.769, 18.669], [7.461, 9.085, 24.232], [3.68, 2.094, 22.84], [10.083, 4.716, 18.582], [8.93, 5.589, 22.843], [6.206, 2.086, 22.645], [8.605, 0.336, 24.653], [1.001, 7.514, 18.464], [6.393, 2.083, 16.752], [2.212, 9.09, 24.235], [0.488, 5.632, 20.375], [3.356, 3.844, 24.655], [4.48, 5.387, 18.581], [4.714, 3.747, 20.967], [8.605, 3.834, 24.652], [4.794, 3.844, 23.128], [8.61, 7.338, 24.659], [7.457, 2.085, 24.229], [6.195, 9.419, 17.055], [4.825, 7.059, 20.818], [1.222, 2.047, 19.982], [2.209, 2.092, 24.231], [3.671, 5.466, 20.425], [0.913, 3.842, 24.604], [8.931, 9.085, 22.842], [1.07, 8.738, 20.342], [3.88, 6.15, 16.057], [10.049, 7.337, 23.134], [10.045, 3.837, 23.129], [0.96, 9.081, 22.651], [7.46, 5.586, 24.232], [9.641, 2.108, 18.54], [8.376, 9.329, 20.491], [3.361, 7.344, 24.661], [9.633, 2.011, 20.54], [7.759, 3.585, 17.161], [0.216, 0.785, 12.443], [2.481, 9.986, 19.794], [6.208, 9.084, 22.647], [6.168, 7.338, 24.605], [1.128, 3.043, 18.212], [7.752, 0.535, 17.061], [6.163, 3.84, 24.603], [2.209, 5.592, 24.234], [9.881, 9.493, 19.065], [0.956, 2.086, 22.647], [2.268, 4.243, 16.993], [6.198, 2.177, 20.489], [6.207, 5.587, 22.646], [2.114, 6.937, 20.652], [0.958, 5.586, 22.649], [10.141, 3.922, 21.085], [6.838, 8.931, 15.275], [3.355, 0.343, 24.653], [8.929, 2.085, 22.839], [9.123, 10.078, 14.41], [0.918, 7.337, 24.61], [0.914, 0.342, 24.604], [10.171, 0.118, 21.117], [6.222, 7.246, 19.384], [4.938, 3.599, 16.024], [10.045, 0.336, 23.129], [9.68, 0.288, 17.523], [10.311, 9.081, 16.536], [1.055, 6.839, 15.63], [8.324, 4.324, 18.57], [7.515, 7.63, 20.81], [0.001, 6.737, 13.962], [5.701, 2.216, 18.619], [9.129, 4.585, 12.317], [3.186, 4.184, 13.923], [7.16, 9.104, 18.842], [1.142, 8.084, 16.864], [0.85, 1.338, 16.934], [4.259, 3.116, 14.342], [3.423, 1.689, 14.781], [2.011, 4.51, 19.67], [9.9, 4.745, 13.827], [0.251, 10.118, 13.758], [8.753, 7.433, 14.425], [2.987, 1.855, 18.079], [7.794, 0.85, 20.529], [6.876, 1.942, 14.787], [3.883, 4.872, 16.965], [4.931, 0.439, 16.684], [5.227, 7.936, 17.771], [7.86, 3.435, 19.999], [2.486, 9.173, 16.79], [1.54, 2.248, 10.678]]}, "structure_after_r2SCAN": {"cell_angstrom": [10.5, 10.5, 30.0], "elements": "Si O O Si O O Si O O O O O O O O O O O Si Si O Si O O O O Si Si O O Si O O Si Si O Si O Si Si O O O O Si Si O O O O O O O Si Si O O O Si Si Si O O Si O O O Si O O O Si O Hf Hf O Hf O O O Hf O O Hf O O O O O O Hf Hf Hf O O O O Hf O Hf Hf O O Hf Hf O O Hf O Hf Hf O Hf O Hf O Hf O O O O O Hf O O Hf O O O Hf O O O O O O O O O O O Hf O Hf Sn O O V O Sn O V O O V O V O O O V O O O O V O O O O O", "tags": "110110010111001001101111011001000100010100000111100100100011011010001010111222122112212221121211222211121221122221121111221122121121211221221112111111111111111111111111111", "positions_angstrom": [[3.988, 9.807, 11.503], [3.69, 6.734, 9.808], [6.627, 9.704, 5.482], [6.945, 2.26, 13.28], [8.038, 5.961, 12.21], [6.718, 4.893, 7.676], [4.509, 2.993, 8.389], [5.899, 2.895, 9.208], [7.6, 8.615, 7.774], [8.047, 3.418, 12.891], [5.398, 6.024, 11.682], [7.084, 9.892, 10.221], [5.556, 5.339, 5.339], [1.045, 4.351, 5.999], [4.092, 9.738, 9.899], [8.348, 3.036, 8.339], [1.243, 9.675, 5.613], [7.347, 4.746, 10.24], [1.322, 6.281, 11.058], [0.204, 8.68, 6.389], [4.036, 8.281, 11.987], [6.868, 10.214, 11.811], [2.687, 0.169, 11.888], [1.199, 7.643, 10.186], [4.457, 6.346, 7.458], [7.5, 1.122, 12.263], [3.994, 6.787, 11.402], [7.862, 9.688, 6.559], [9.864, 2.401, 6.302], [1.427, 4.963, 10.133], [4.021, 10.445, 8.498], [7.293, 3.114, 5.891], [2.915, 6.08, 5.365], [0.777, 3.491, 9.957], [3.371, 5.82, 8.521], [4.822, 3.277, 6.809], [7.117, 3.914, 8.92], [9.234, 8.505, 9.952], [1.555, 5.878, 6.255], [6.894, 6.069, 11.058], [3.652, 4.265, 8.938], [3.831, 10.454, 5.378], [1.917, 5.953, 7.836], [3.85, 1.557, 8.588], [6.113, 4.17, 6.337], [1.317, 0.762, 11.252], [6.95, 7.299, 10.019], [0.034, 6.215, 12.012], [5.298, -0.015, 12.109], [1.891, 1.73, 6.231], [5.171, 9.845, 7.517], [9.906, 3.748, 10.882], [8.015, 0.734, 7.047], [0.844, 2.901, 6.736], [8.038, 8.8, 14.239], [9.223, 9.119, 5.881], [2.683, 10.059, 7.663], [0.941, 3.118, 8.349], [0.27, 8.822, 9.586], [7.706, 8.603, 9.426], [2.395, 0.167, 6.176], [2.621, 6.206, 12.041], [7.454, 9.0, 12.711], [8.362, 2.306, 6.868], [0.773, 10.26, 10.114], [4.749, 7.971, 5.459], [0.517, 7.113, 5.998], [4.431, 6.442, 5.844], [0.702, 8.587, 13.282], [0.293, 8.938, 7.996], [5.478, 2.91, 12.974], [5.069, 9.499, 5.918], [10.132, 7.266, 20.998], [3.169, 1.113, 20.048], [2.892, 0.603, 16.424], [3.747, 8.888, 22.932], [4.864, 7.14, 23.221], [6.229, 0.137, 24.693], [4.871, 0.564, 20.986], [3.745, 5.394, 22.932], [4.862, 0.139, 23.218], [1.43, 0.178, 14.817], [7.505, 5.633, 18.719], [7.528, 8.883, 24.322], [3.747, 1.891, 22.93], [10.121, 4.59, 18.724], [8.997, 5.386, 22.933], [6.273, 1.883, 22.735], [8.672, 0.133, 24.744], [1.235, 7.548, 18.414], [6.479, 1.962, 16.844], [2.279, 8.887, 24.326], [0.537, 5.428, 20.552], [3.423, 3.641, 24.745], [4.521, 5.216, 18.668], [4.761, 3.548, 21.05], [8.672, 3.632, 24.742], [4.862, 3.642, 23.218], [8.677, 7.135, 24.75], [7.524, 1.882, 24.319], [6.24, 9.295, 17.137], [4.873, 6.877, 20.896], [1.301, 1.857, 20.075], [2.276, 1.889, 24.321], [3.731, 5.285, 20.523], [0.98, 3.64, 24.694], [8.999, 8.883, 22.932], [1.138, 8.576, 20.405], [3.854, 6.049, 16.179], [10.116, 7.135, 23.224], [10.112, 3.634, 23.219], [1.028, 8.878, 22.741], [7.527, 5.384, 24.322], [9.711, 1.949, 18.651], [8.428, 9.136, 20.561], [3.428, 7.142, 24.752], [9.72, 1.8, 20.647], [7.854, 3.431, 17.247], [0.214, 0.779, 12.439], [2.544, 9.832, 19.863], [6.275, 8.881, 22.737], [6.235, 7.135, 24.695], [1.189, 2.914, 18.347], [7.84, 0.411, 17.117], [6.23, 3.638, 24.693], [2.276, 5.39, 24.324], [9.914, 9.313, 19.098], [1.023, 1.883, 22.737], [2.312, 4.087, 17.085], [6.274, 1.996, 20.581], [6.274, 5.385, 22.736], [2.148, 6.753, 20.706], [1.025, 5.383, 22.739], [10.2, 3.695, 21.187], [6.885, 8.856, 15.326], [3.423, 0.141, 24.743], [8.996, 1.882, 22.929], [9.143, 10.044, 14.426], [0.985, 7.134, 24.7], [0.981, 0.139, 24.694], [10.256, -0.112, 21.184], [6.25, 7.115, 19.452], [5.021, 3.521, 16.114], [10.113, 0.134, 23.219], [9.761, 0.158, 17.609], [10.452, 9.036, 16.539], [1.136, 6.747, 15.61], [8.367, 4.201, 18.669], [7.57, 7.438, 20.863], [0.069, 6.756, 13.973], [5.786, 2.063, 18.703], [9.165, 4.573, 12.347], [3.31, 4.144, 14.026], [7.155, 8.998, 18.953], [1.307, 8.04, 16.818], [0.942, 1.2, 17.071], [4.391, 3.07, 14.418], [3.554, 1.633, 14.813], [2.055, 4.327, 19.788], [9.984, 4.747, 13.819], [0.275, 10.149, 13.794], [8.803, 7.4, 14.419], [3.078, 1.738, 18.169], [7.876, 0.681, 20.63], [6.899, 1.886, 14.825], [3.912, 4.748, 17.056], [5.007, 0.339, 16.755], [5.302, 7.767, 17.777], [7.914, 3.303, 20.086], [2.642, 9.13, 16.666], [1.538, 2.252, 10.68]]}, "run_times": ["melt and quench of 2 cells with the learned potential PET-MAD, 64 runs (171 atoms): 2,137 to 6,844 s each on 4 vCPUs (AMD EPYC, Intel Xeon).", "r²SCAN relaxation, 128 runs (171 atoms): 112 to 1,856 s each on 16 vCPUs (AMD EPYC, Intel Xeon).", "HSE06 single point, 4 runs (171 atoms): 634 to 1,281 s each on 16 vCPUs (AMD EPYC, Intel Xeon)."]}